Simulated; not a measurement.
{"material": "amorphous SiO₂/largely crystalline HfO₂ with an oxide layer of 75% P and 25% Nd", "family": "dipole layers between amorphous silica and largely crystalline hafnia", "design": {"dopant": "P", "codopant": "Nd", "share": 25}, "added_cations_1e14_per_cm2": {"Nd": 1.81, "P": 5.44}, "method": "Learned potentials made this structure. NEP89 quenched the two films, and PET-MAD relaxed them, and then, with every mass set to 25 u, melted the middle of the stack at 5000 K, held it at 3200 K for 4.5 ps, cooled it to 1400 K in 9 ps and then to 100 K, and relaxed it. r²SCAN in our DFT code at 500 eV (PAW, Γ point, dipole correction) then relaxed it for up to 12 steps, towards 0.12 eV/Å. Atoms tagged 0 stayed where the potentials put them, and those tagged 2 moved as one body. The undoped stacks' and crystalline oxides' values were calculated beforehand in our DFT code, with the same PAW files. A threshold shift is the vacuum step of a blank, which is the same stack with a layer of HfO₂, less this stack's. The learned potential is poor for open 4f shells, so it melted La in place of Nd, and only the DFT relaxation tells the two apart. There Nd is trivalent, with its 4f electrons held in the core, so their levels are left out of the gap. In trials with P alone, no chain of bonds joined the silica to the hafnia in 3 of 16 cells. The shift of such a cell is that of two separate faces with the oxide between them, and not of a bonded gate stack.", "check_against_measurements": "This method missed its check: for six elements, differences between mean shifts were 0.32 V off, where 0.25 was allowed and predicting no change gives 0.44. That supports a large change's direction, and not its size. The other quantities are unchecked. No measured shift was compared for Nd. No measured shift was compared for P.", "limits": "There is no silicon channel, gate metal or fixed charge, and the layer was put at the interface by hand. The potentials have no explicit long-range electrostatics. PET-MAD's energies favour large dipoles more than r²SCAN's do, so it probably exaggerates differences between layers. The slab's free faces can set its gap. The melt's height is fixed by an assumed volume for each oxide, which the added thickness mostly repeats.", "note": "This is one small glass. Its step scatters from glass to glass by 0.6 to 1.2 V, depending on the layer, so only the mean of many is a prediction. A state's shares are as our DFT code divides it among the atoms, and another division would give other shares.", "caution": "Some of these results are doubtful; see the notes after them.", "zero_of_the_shifts": "The blank only adds HfO₂ to HfO₂, which should shift nothing, yet its vacuum step lies 0.26 ± 0.05 V from that of the stack with no layer, for an unknown cause. So the zero of these shifts is unsure by about that much, and those from the blank were mostly more negative than the measured ones.", "threshold_shift_of_all_cells_V": {"mean": -0.706, "standard_error": 0.099, "cells": 126, "mean_from_the_stack_with_no_layer": -0.432}, "r2SCAN": {"vacuum_step_hafnia_less_silica_eV": 0.109, "slab_gap_eV": 4.06, "highest_filled_state_shares": {"O": 0.96, "Si": 0.0, "Hf": 0.04, "Nd": 0.0, "P": 0.0}, "lowest_empty_state_shares": {"O": 0.73, "Si": 0.25, "Hf": 0.01, "Nd": 0.01, "P": 0.0}, "threshold_shift_V": -1.492, "largest_force_left_eV_per_angstrom": 0.066, "dopants": {"Nd": {"effective_coordination_number": 4.71, "oxygen_bond_angstrom": 2.367, "share_of_its_oxygens_on_Si": 0.0, "share_of_its_oxygens_on_Hf": 0.55}, "P": {"effective_coordination_number": 3.93, "oxygen_bond_angstrom": 1.538, "share_of_its_oxygens_on_Si": 0.09, "share_of_its_oxygens_on_Hf": 0.65}}, "Si_O_Si_bridges": 47, "oxygens_on_one_Si": 2, "O_O_bonds": 0}, "structure_from_the_learned_potentials": {"cell_angstrom": [10.5, 10.5, 30.0], "elements": "O O O O O O O O Si O Si O O O Si O Si O O Si O Si O O Si Si Si O O O Si O O O Si O Si O O O Si O O O O O O O O Si Si Si Si O Si O O O O Si O O Si O Si O Si O O O Si Si Hf O O Hf Hf O O O O Hf O O O O O Hf O Hf O O O O Hf O O Hf O Hf O Hf O O O O O O Hf O O O O Hf Hf Hf O Hf O O Hf O O O Hf O Hf O O O Hf Hf O O Hf O Hf O O O Hf O Hf O Nd P Nd O O P P O O P O O O O O O O P O O O P O O O O", "tags": "00101010110110110010100000011110010101010110100010100010111100111010101121212222121221211112112121121212221122221211212211212212212211211112121111111111111111111111111111", "positions_angstrom": [[5.346, 7.885, 5.453], [6.791, 5.822, 5.854], [9.663, 10.277, 12.547], [0.037, 2.566, 6.669], [6.477, 6.549, 12.041], [3.437, 4.273, 8.088], [8.86, 5.48, 12.027], [1.665, 0.792, 5.7], [3.631, 8.988, 11.086], [7.411, 2.255, 10.274], [1.586, 2.216, 6.463], [7.308, 5.056, 9.923], [0.067, 8.864, 10.535], [2.336, 8.826, 7.199], [7.438, 0.794, 9.48], [2.028, 3.183, 10.218], [7.77, 0.373, 6.301], [4.191, 5.452, 5.829], [6.764, 3.937, 12.286], [1.474, 7.513, 7.676], [5.226, 1.914, 11.803], [8.383, 5.905, 6.123], [7.542, 0.557, 7.897], [5.347, 9.317, 7.649], [9.937, 8.491, 5.913], [5.214, 8.133, 8.764], [2.143, 9.734, 5.838], [0.14, 3.59, 11.84], [4.864, 8.599, 12.048], [3.886, 8.354, 9.622], [10.05, 10.324, 10.978], [5.153, 6.782, 7.848], [8.458, 3.424, 7.988], [6.212, 4.514, 18.773], [2.932, 2.97, 8.903], [5.969, 0.231, 9.951], [5.375, 6.476, 6.251], [7.347, 9.116, 12.359], [8.534, 5.994, 7.748], [2.292, 8.32, 11.632], [9.028, 3.075, 6.49], [7.56, 1.34, 12.739], [9.907, 4.864, 9.689], [8.937, 9.77, 6.002], [0.7, 6.304, 11.487], [9.098, 7.178, 5.376], [3.725, 9.862, 5.397], [1.899, 6.135, 6.896], [8.709, 0.032, 10.102], [8.52, 4.809, 8.858], [6.333, 8.126, 11.564], [2.922, 4.879, 6.657], [5.168, 9.394, 6.02], [10.449, 7.977, 7.367], [8.141, 10.358, 13.066], [0.84, 8.941, 5.134], [6.409, 8.068, 9.92], [0.563, 1.085, 10.814], [1.497, 9.027, 18.849], [1.207, 2.448, 11.423], [6.382, 10.398, 5.588], [2.355, 1.893, 7.849], [1.129, 7.656, 10.721], [4.281, 2.216, 9.417], [6.772, 2.37, 11.787], [8.192, 1.866, 5.793], [4.702, 1.117, 10.497], [2.261, 3.598, 5.865], [1.581, 7.198, 9.244], [8.988, 4.465, 5.638], [10.222, 5.045, 11.275], [7.356, 5.279, 11.529], [3.893, 2.406, 24.441], [1.328, 3.858, 14.318], [2.604, 4.159, 24.811], [0.399, 7.588, 18.105], [1.228, 4.158, 23.341], [0.105, 9.409, 23.045], [7.885, 5.902, 22.851], [7.88, 9.403, 22.85], [9.903, 2.298, 20.504], [3.89, 9.406, 24.442], [9.529, 3.244, 17.624], [5.358, 5.907, 23.043], [5.044, 7.656, 24.862], [7.129, 0.665, 21.225], [2.631, 9.407, 22.859], [0.412, 3.224, 16.083], [5.791, 3.888, 16.318], [7.197, 5.695, 20.05], [6.41, 7.096, 18.625], [7.849, 7.655, 24.803], [0.847, 5.975, 19.088], [1.54, 3.816, 17.575], [1.227, 7.659, 23.343], [9.098, 7.946, 19.102], [2.599, 0.657, 24.813], [2.404, 9.244, 20.698], [3.723, 7.64, 20.636], [3.895, 5.906, 24.439], [2.199, 1.91, 15.382], [6.479, 4.158, 23.336], [7.3, 2.108, 18.952], [10.29, 7.659, 24.866], [5.046, 4.157, 24.864], [2.601, 7.659, 24.814], [0.94, 1.501, 18.855], [2.092, 2.064, 12.752], [9.138, 9.406, 24.434], [2.635, 5.91, 22.858], [0.108, 2.409, 23.045], [5.354, 9.409, 23.046], [8.817, 4.557, 19.904], [9.14, 2.408, 24.435], [5.197, 8.485, 19.596], [0.261, 3.933, 19.198], [5.041, 0.658, 24.866], [7.449, 3.34, 17.456], [7.848, 0.659, 24.799], [10.288, 0.658, 24.863], [2.318, 5.942, 20.732], [4.078, 2.438, 18.185], [7.851, 4.16, 24.812], [6.734, 7.766, 21.068], [6.471, 0.658, 23.334], [7.882, 2.416, 22.851], [8.03, 9.46, 20.704], [0.111, 5.91, 23.05], [10.293, 4.156, 24.865], [3.958, 5.916, 16.632], [1.225, 0.658, 23.341], [9.14, 5.906, 24.437], [1.253, 4.257, 21.033], [3.649, 5.191, 19.55], [6.474, 7.658, 23.333], [6.597, 4.153, 21.237], [7.728, 8.331, 17.629], [3.982, 10.126, 19.864], [1.243, 7.649, 21.251], [2.633, 2.404, 22.859], [4.389, 4.317, 17.972], [5.356, 2.409, 23.046], [7.811, 2.601, 20.722], [3.839, 3.342, 14.013], [5.331, 5.077, 14.54], [4.846, 8.998, 16.283], [3.043, 0.702, 17.654], [7.606, 1.716, 16.146], [8.086, 5.387, 17.269], [2.433, 2.811, 14.138], [0.199, 1.029, 20.088], [1.763, 7.223, 16.478], [6.906, 9.589, 19.05], [8.734, 5.894, 15.967], [4.593, 10.426, 15.928], [1.256, 0.557, 21.129], [9.688, 10.398, 20.003], [3.905, 8.095, 15.383], [4.342, 8.737, 17.719], [6.282, 8.512, 16.13], [9.32, 7.308, 16.479], [3.017, 6.774, 15.739], [10.01, 1.33, 15.648], [9.889, 4.982, 15.555], [7.676, 6.06, 14.898], [8.666, 0.647, 15.921], [8.208, 10.274, 14.674], [3.519, 0.099, 10.914], [8.75, 10.079, 17.015], [2.983, 6.106, 14.405]]}, "structure_after_r2SCAN": {"cell_angstrom": [10.5, 10.5, 30.0], "elements": "O O O O O O O O Si O Si O O O Si O Si O O Si O Si O O Si Si Si O O O Si O O O Si O Si O O O Si O O O O O O O O Si Si Si Si O Si O O O O Si O O Si O Si O Si O O O Si Si Hf O O Hf Hf O O O O Hf O O O O O Hf O Hf O O O O Hf O O Hf O Hf O Hf O O O O O O Hf O O O O Hf Hf Hf O Hf O O Hf O O O Hf O Hf O O O Hf Hf O O Hf O Hf O O O Hf O Hf O Nd P Nd O O P P O O P O O O O O O O P O O O P O O O O", "tags": "00101010110110110010100000011110010101010110100010100010111100111010101121212222121221211112112121121212221122221211212211212212212211211112121111111111111111111111111111", "positions_angstrom": [[5.346, 7.885, 5.453], [6.791, 5.822, 5.854], [9.642, 10.259, 12.516], [0.037, 2.566, 6.669], [6.423, 6.5, 11.986], [3.437, 4.273, 8.088], [8.853, 5.468, 12.008], [1.665, 0.792, 5.7], [3.609, 8.98, 11.07], [7.412, 2.213, 10.267], [1.586, 2.216, 6.463], [7.31, 5.019, 9.924], [0.011, 8.776, 10.542], [2.336, 8.826, 7.199], [7.415, 0.755, 9.481], [2.007, 3.137, 10.208], [7.77, 0.373, 6.301], [4.191, 5.452, 5.829], [6.748, 3.896, 12.272], [1.474, 7.513, 7.676], [5.217, 1.891, 11.786], [8.383, 5.905, 6.123], [7.542, 0.557, 7.897], [5.347, 9.317, 7.649], [9.937, 8.491, 5.913], [5.214, 8.133, 8.764], [2.143, 9.734, 5.838], [0.054, 3.509, 11.759], [4.852, 8.579, 12.014], [3.876, 8.349, 9.603], [10.011, 10.254, 10.945], [5.153, 6.782, 7.848], [8.458, 3.424, 7.988], [5.936, 4.388, 18.578], [2.932, 2.97, 8.903], [5.937, 0.208, 9.93], [5.375, 6.476, 6.251], [7.357, 9.056, 12.268], [8.534, 5.994, 7.748], [2.271, 8.31, 11.611], [9.028, 3.075, 6.49], [7.55, 1.294, 12.722], [9.912, 4.881, 9.667], [8.937, 9.77, 6.002], [0.73, 6.233, 11.48], [9.098, 7.178, 5.376], [3.725, 9.862, 5.397], [1.899, 6.135, 6.896], [8.661, -0.056, 10.081], [8.52, 4.809, 8.858], [6.31, 8.079, 11.531], [2.922, 4.879, 6.657], [5.168, 9.394, 6.02], [10.449, 7.977, 7.367], [8.109, 10.294, 13.015], [0.84, 8.941, 5.134], [6.409, 8.048, 9.89], [0.508, 1.016, 10.692], [1.216, 8.837, 18.597], [1.128, 2.367, 11.356], [6.382, 10.398, 5.588], [2.355, 1.893, 7.849], [1.115, 7.607, 10.727], [4.283, 2.22, 9.409], [6.767, 2.329, 11.778], [8.192, 1.866, 5.793], [4.682, 1.103, 10.484], [2.261, 3.598, 5.865], [1.579, 7.185, 9.239], [8.988, 4.465, 5.638], [10.211, 5.007, 11.264], [7.344, 5.244, 11.538], [3.538, 2.272, 24.214], [1.17, 3.728, 14.257], [2.249, 4.025, 24.584], [0.105, 7.452, 17.818], [0.872, 4.024, 23.114], [-0.25, 9.274, 22.818], [7.53, 5.767, 22.624], [7.524, 9.269, 22.623], [9.638, 2.138, 20.178], [3.534, 9.272, 24.215], [9.242, 3.158, 17.452], [5.003, 5.773, 22.816], [4.689, 7.522, 24.635], [6.798, 0.53, 20.994], [2.276, 9.272, 22.632], [0.154, 3.067, 15.976], [5.531, 3.754, 16.142], [6.867, 5.564, 19.912], [6.064, 6.926, 18.41], [7.494, 7.521, 24.576], [0.55, 5.883, 18.862], [1.25, 3.68, 17.46], [0.872, 7.525, 23.116], [8.808, 7.735, 18.836], [2.244, 0.522, 24.586], [2.074, 9.106, 20.481], [3.412, 7.532, 20.494], [3.54, 5.772, 24.212], [1.988, 1.748, 15.313], [6.123, 4.024, 23.109], [7.009, 1.978, 18.747], [9.935, 7.525, 24.639], [4.69, 4.023, 24.637], [2.246, 7.525, 24.588], [0.638, 1.137, 18.516], [1.937, 1.923, 12.7], [8.783, 9.272, 24.207], [2.28, 5.776, 22.631], [-0.248, 2.274, 22.818], [4.999, 9.274, 22.819], [8.502, 4.454, 19.734], [8.785, 2.273, 24.208], [4.86, 8.316, 19.367], [-0.071, 3.895, 19.037], [4.686, 0.524, 24.639], [7.168, 3.23, 17.277], [7.493, 0.525, 24.572], [9.933, 0.523, 24.636], [2.027, 5.84, 20.518], [3.781, 2.347, 18.041], [7.496, 4.026, 24.585], [6.392, 7.616, 20.854], [6.116, 0.524, 23.107], [7.527, 2.281, 22.624], [7.685, 9.334, 20.488], [-0.245, 5.775, 22.823], [9.937, 4.022, 24.638], [3.686, 5.744, 16.322], [0.87, 0.524, 23.114], [8.784, 5.771, 24.21], [0.946, 4.151, 20.818], [3.369, 5.162, 19.302], [6.119, 7.524, 23.106], [6.276, 3.982, 21.015], [7.414, 8.1, 17.419], [3.646, 9.979, 19.609], [0.912, 7.519, 21.023], [2.278, 2.27, 22.632], [4.113, 4.194, 17.771], [5.0, 2.274, 22.818], [7.523, 2.452, 20.513], [3.664, 3.175, 13.964], [5.077, 4.948, 14.389], [4.522, 8.854, 16.072], [2.815, 0.533, 17.527], [7.389, 1.556, 16.009], [7.805, 5.307, 17.044], [2.258, 2.665, 14.097], [-0.102, 0.835, 19.791], [1.474, 7.011, 16.165], [6.574, 9.395, 18.829], [8.457, 5.74, 15.718], [4.26, 10.292, 15.761], [0.935, 0.423, 20.879], [9.354, 10.226, 19.807], [3.602, 7.972, 15.134], [3.998, 8.551, 17.493], [5.963, 8.382, 15.915], [9.034, 7.172, 16.16], [2.747, 6.619, 15.434], [9.809, 1.144, 15.606], [9.592, 4.792, 15.333], [7.383, 5.853, 14.652], [8.453, 0.479, 15.866], [8.066, 10.098, 14.6], [3.494, 0.088, 10.89], [8.489, 9.905, 16.946], [2.784, 5.99, 14.078]]}, "notes_on_the_results": {"known_limit": "Where our DFT code holds a lanthanide's 4f shell in the core, it uses pslibrary's PAW files with an added f projector. That projector was set by agreement with VASP, so a repeat in VASP isn't wholly independent. "}, "run_times": ["melt and quench of 2 cells with the learned potential PET-MAD, 64 runs (170 atoms): 2,519 to 5,143 s each on 4 vCPUs (AMD EPYC, Intel Xeon).", "r²SCAN relaxation in our DFT code, 127 runs (170 atoms): 147 to 1,183 s each on 16 vCPUs (AMD EPYC, Intel Xeon).", "HSE06 single point in our DFT code, 4 runs (170 atoms): 701 to 963 s each on 16 vCPUs (Intel Xeon).", "r²SCAN relaxation in our DFT code (170 atoms): 905 s on 16 vCPUs (Intel Xeon)."]}